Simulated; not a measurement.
{"material": "amorphous Ti₀.₈Y₀.₂O₁.₆₃N₀.₁₈ on 4H-SiC", "family": "amorphous insulators on GaN and silicon carbide", "design": {"channel": "4H-SiC", "host": "Ti", "guest": "Y", "share": 0.2, "nitrogen": 0.1}, "what": "one periodic stack of amorphous Ti₀.₈Y₀.₂O₁.₆₃N₀.₁₈ and 4H-SiC(0001), with two interfaces", "formula": "Ti28Y7C120H24N7O68Si120", "method": "Quenched from the melt with the learned potential PET-MAD, and partly relaxed in r²SCAN with the channel's inner planes held. The barriers use this stack's line-up, HSE06 edges for the channel, and dielectric-dependent PBE0 edges for the vibrating glass. The channel is two mirrored halves, whose backs are capped with hydrogen and face each other across a gap.", "check_against_measurements": {"summary": "Barriers for holes were compared with 18 photoemission values from three groups, mostly of simple oxides on GaN. A change of insulator within one group's values was 0.63 eV off, against 1.03 eV for predicting no change, but among the metal oxides alone it was hardly better than predicting no change. Barriers for electrons failed the same check (1.6 eV off, no better than no change), and oxynitrides, the interface's own dipole and the other properties are unchecked.", "properties": {"barrier for holes": {"bar": "missed, with an error in a change of 0.63 eV, where 0.5 was allowed and predicting no change gives 1.03", "least_change_taken_as_resolved": "0.65 eV"}}, "failed": {"barrier for electrons": "an error in a change of 1.63 eV, against a bar of 0.50 and 1.60 for predicting no change"}}, "known_limit": "Against 12 measured cases on GaN and SiC, ten of this method's conduction edges were within about 0.8 eV, as often high as low. MgO's was about 3 eV too low, and that of an oxide of Al and Ti 1.5 eV too high. So a change in the barrier for electrons between insulators was no better than predicting none.", "caveats": ["By our own rule, a cell is partly crystallised if its cations' strongest Bragg peak is over half a perfect crystal's. Glassy ones have 0.15 to 0.4 of it, and some lie between.", "The hybrid's gaps of these glasses can miss those of real films by about 2 eV either way. Silica's is 9.9 eV against a measured 8.9 (Afanas'ev and Stesmans, 2000), and MgO's barriers on GaN are 2.3 eV for holes and 0.1 for electrons, against a measured 1.2 and 2.8 (Supardan and colleagues, 2019)."], "quench_ps": 13.8, "partly_crystallised": false, "strongest_bragg_peak_of_the_cations": 0.316, "barriers_ev": {"electrons": -0.202, "holes": 1.01}, "r2scan_gap_at_one_k_point_ev": 1.936, "largest_force_left_ev_angstrom": 0.259, "structure_from_learned_potential": {"lattice_angstrom": [[9.228, 5.328, 0.0], [-9.228, 5.328, 0.0], [0.0, 0.0, 43.55]], "sites_fractional": [["Si", 0.9973, 0.4995, 0.6307], ["Si", 0.1647, 0.8294, 0.6288], ["Si", 0.9983, 0.0025, 0.629], ["Si", 0.1674, 0.332, 0.6297], ["Si", 0.3267, 0.6607, 0.6302], ["Si", 0.3282, 0.1621, 0.6286], ["Si", 0.4982, 0.5026, 0.6298], ["Si", 0.668, 0.8313, 0.6292], ["Si", 0.497, 0.9998, 0.6286], ["Si", 0.6661, 0.3301, 0.6297], ["Si", 0.8281, 0.6605, 0.6297], ["Si", 0.8263, 0.1611, 0.6301], ["C", 0.1635, 0.6631, 0.6148], ["C", 0.33, 0.9971, 0.6141], ["C", 0.1652, 0.1663, 0.6142], ["C", 0.331, 0.4986, 0.6146], ["C", 0.4972, 0.83, 0.6166], ["C", 0.4982, 0.3325, 0.6166], ["C", 0.6655, 0.6649, 0.6144], ["C", 0.8311, 0.9989, 0.6144], ["C", 0.6641, 0.1645, 0.6143], ["C", 0.8317, 0.4972, 0.6149], ["C", 0.9968, 0.8314, 0.6164], ["C", 0.9973, 0.3308, 0.6171], ["Si", 0.166, 0.6657, 0.5716], ["Si", 0.3327, 0.9995, 0.5712], ["Si", 0.1664, 0.1668, 0.5712], ["Si", 0.3329, 0.4998, 0.5715], ["Si", 0.4993, 0.8324, 0.5721], ["Si", 0.4998, 0.3334, 0.5721], ["Si", 0.6666, 0.6664, 0.5714], ["Si", 0.8329, 1.0, 0.5714], ["Si", 0.6664, 0.1665, 0.5713], ["Si", 0.8332, 0.4995, 0.5716], ["Si", 0.9992, 0.8329, 0.572], ["Si", 0.9994, 0.3329, 0.5724], ["C", 0.1667, 0.5, 0.5571], ["C", 0.3333, 0.8333, 0.5571], ["C", 0.1667, 1.0, 0.5571], ["C", 0.3333, 0.3333, 0.5571], ["C", 0.5, 0.6667, 0.5571], ["C", 0.5, 0.1667, 0.5571], ["C", 0.6667, 0.5, 0.5571], ["C", 0.8333, 0.8333, 0.5571], ["C", 0.6667, 1.0, 0.5571], ["C", 0.8333, 0.3333, 0.5571], ["C", 0.0, 0.6667, 0.5571], ["C", 0.0, 0.1667, 0.5571], ["Si", 0.1667, 0.5, 0.5136], ["Si", 0.3333, 0.8333, 0.5136], ["Si", 0.1667, 1.0, 0.5136], ["Si", 0.3333, 0.3333, 0.5136], ["Si", 0.5, 0.6667, 0.5136], ["Si", 0.5, 0.1667, 0.5136], ["Si", 0.6667, 0.5, 0.5136], ["Si", 0.8333, 0.8333, 0.5136], ["Si", 0.6667, 1.0, 0.5136], ["Si", 0.8333, 0.3333, 0.5136], ["Si", 0.0, 0.6667, 0.5136], ["Si", 0.0, 0.1667, 0.5136], ["C", 0.1667, 0.6667, 0.4991], ["C", 0.3333, 0.0, 0.4991], ["C", 0.1667, 0.1667, 0.4991], ["C", 0.3333, 0.5, 0.4991], ["C", 0.5, 0.8333, 0.4991], ["C", 0.5, 0.3333, 0.4991], ["C", 0.6667, 0.6667, 0.4991], ["C", 0.8333, 0.0, 0.4991], ["C", 0.6667, 0.1667, 0.4991], ["C", 0.8333, 0.5, 0.4991], ["C", 0.0, 0.8333, 0.4991], ["C", 0.0, 0.3333, 0.4991], ["Si", 0.1667, 0.6667, 0.4558], ["Si", 0.3333, 0.0, 0.4558], ["Si", 0.1667, 0.1667, 0.4558], ["Si", 0.3333, 0.5, 0.4558], ["Si", 0.5, 0.8333, 0.4558], ["Si", 0.5, 0.3333, 0.4558], ["Si", 0.6667, 0.6667, 0.4558], ["Si", 0.8333, 0.0, 0.4558], ["Si", 0.6667, 0.1667, 0.4558], ["Si", 0.8333, 0.5, 0.4558], ["Si", 0.0, 0.8333, 0.4558], ["Si", 0.0, 0.3333, 0.4558], ["C", 1.0, 0.5, 0.4415], ["C", 0.1667, 0.8333, 0.4415], ["C", 0.0, 0.0, 0.4415], ["C", 0.1667, 0.3333, 0.4415], ["C", 0.3333, 0.6667, 0.4415], ["C", 0.3333, 0.1667, 0.4415], ["C", 0.5, 0.5, 0.4415], ["C", 0.6667, 0.8333, 0.4415], ["C", 0.5, 1.0, 0.4415], ["C", 0.6667, 0.3333, 0.4415], ["C", 0.8333, 0.6667, 0.4415], ["C", 0.8333, 0.1667, 0.4415], ["Si", 1.0, 0.5, 0.398], ["Si", 0.1667, 0.8333, 0.398], ["Si", 0.0, 0.0, 0.398], ["Si", 0.1667, 0.3333, 0.398], ["Si", 0.3333, 0.6667, 0.398], ["Si", 0.3333, 0.1667, 0.398], ["Si", 0.5, 0.5, 0.398], ["Si", 0.6667, 0.8333, 0.398], ["Si", 0.5, 1.0, 0.398], ["Si", 0.6667, 0.3333, 0.398], ["Si", 0.8333, 0.6667, 0.398], ["Si", 0.8333, 0.1667, 0.398], ["C", 0.1667, 0.6667, 0.3835], ["C", 0.3333, 0.0, 0.3835], ["C", 0.1667, 0.1667, 0.3835], ["C", 0.3333, 0.5, 0.3835], ["C", 0.5, 0.8333, 0.3835], ["C", 0.5, 0.3333, 0.3835], ["C", 0.6667, 0.6667, 0.3835], ["C", 0.8333, 0.0, 0.3835], ["C", 0.6667, 0.1667, 0.3835], ["C", 0.8333, 0.5, 0.3835], ["C", 0.0, 0.8333, 0.3835], ["C", 0.0, 0.3333, 0.3835], ["H", 0.1667, 0.6667, 0.3589], ["H", 0.3333, 0.0, 0.3589], ["H", 0.1667, 0.1667, 0.3589], ["H", 0.3333, 0.5, 0.3589], ["H", 0.5, 0.8333, 0.3589], ["H", 0.5, 0.3333, 0.3589], ["H", 0.6667, 0.6667, 0.3589], ["H", 0.8333, 0.0, 0.3589], ["H", 0.6667, 0.1667, 0.3589], ["H", 0.8333, 0.5, 0.3589], ["H", 0.0, 0.8333, 0.3589], ["H", 0.0, 0.3333, 0.3589], ["Si", 0.0057, 0.5076, 0.9996], ["Si", 0.1689, 0.838, 0.9969], ["Si", 0.9974, 0.0039, 0.9992], ["Si", 0.1701, 0.3373, 0.0081], ["Si", 0.3393, 0.6716, 0.0008], ["Si", 0.3401, 0.1678, 0.9967], ["Si", 0.5059, 0.5038, 0.9994], ["Si", 0.6704, 0.8416, 0.9987], ["Si", 0.5023, 0.0044, 0.9986], ["Si", 0.6758, 0.3371, 0.9992], ["Si", 0.835, 0.6695, 0.9977], ["Si", 0.8388, 0.1744, 0.0017], ["C", 0.1715, 0.6732, 0.0134], ["C", 0.3341, 0.002, 0.0133], ["C", 0.1704, 0.1688, 0.0124], ["C", 0.3383, 0.5031, 0.0147], ["C", 0.5038, 0.8385, 0.0142], ["C", 0.5041, 0.3356, 0.0127], ["C", 0.6695, 0.6719, 0.0135], ["C", 0.8354, 0.0053, 0.0148], ["C", 0.6697, 0.1691, 0.0145], ["C", 0.8388, 0.5057, 0.0141], ["C", 0.0024, 0.8381, 0.0125], ["C", 0.0049, 0.3406, 0.0156], ["Si", 0.1673, 0.6689, 0.0573], ["Si", 0.3334, 0.0001, 0.057], ["Si", 0.1675, 0.1659, 0.058], ["Si", 0.3348, 0.501, 0.0588], ["Si", 0.5009, 0.8349, 0.0576], ["Si", 0.5011, 0.3334, 0.0569], ["Si", 0.6676, 0.6677, 0.0572], ["Si", 0.8328, 0.9998, 0.0579], ["Si", 0.6664, 0.1665, 0.0577], ["Si", 0.8342, 0.5015, 0.0574], ["Si", 0.0002, 0.8337, 0.0568], ["Si", 0.0002, 0.3348, 0.0591], ["C", 0.1667, 0.5, 0.0721], ["C", 0.3333, 0.8333, 0.0721], ["C", 0.1667, 1.0, 0.0721], ["C", 0.3333, 0.3333, 0.0721], ["C", 0.5, 0.6667, 0.0721], ["C", 0.5, 0.1667, 0.0721], ["C", 0.6667, 0.5, 0.0721], ["C", 0.8333, 0.8333, 0.0721], ["C", 0.6667, 1.0, 0.0721], ["C", 0.8333, 0.3333, 0.0721], ["C", 0.0, 0.6667, 0.0721], ["C", 0.0, 0.1667, 0.0721], ["Si", 0.1667, 0.5, 0.1156], ["Si", 0.3333, 0.8333, 0.1156], ["Si", 0.1667, 1.0, 0.1156], ["Si", 0.3333, 0.3333, 0.1156], ["Si", 0.5, 0.6667, 0.1156], ["Si", 0.5, 0.1667, 0.1156], ["Si", 0.6667, 0.5, 0.1156], ["Si", 0.8333, 0.8333, 0.1156], ["Si", 0.6667, 1.0, 0.1156], ["Si", 0.8333, 0.3333, 0.1156], ["Si", 0.0, 0.6667, 0.1156], ["Si", 0.0, 0.1667, 0.1156], ["C", 0.1667, 0.6667, 0.1301], ["C", 0.3333, 0.0, 0.1301], ["C", 0.1667, 0.1667, 0.1301], ["C", 0.3333, 0.5, 0.1301], ["C", 0.5, 0.8333, 0.1301], ["C", 0.5, 0.3333, 0.1301], ["C", 0.6667, 0.6667, 0.1301], ["C", 0.8333, 0.0, 0.1301], ["C", 0.6667, 0.1667, 0.1301], ["C", 0.8333, 0.5, 0.1301], ["C", 0.0, 0.8333, 0.1301], ["C", 0.0, 0.3333, 0.1301], ["Si", 0.1667, 0.6667, 0.1735], ["Si", 0.3333, 0.0, 0.1735], ["Si", 0.1667, 0.1667, 0.1735], ["Si", 0.3333, 0.5, 0.1735], ["Si", 0.5, 0.8333, 0.1735], ["Si", 0.5, 0.3333, 0.1735], ["Si", 0.6667, 0.6667, 0.1735], ["Si", 0.8333, 0.0, 0.1735], ["Si", 0.6667, 0.1667, 0.1735], ["Si", 0.8333, 0.5, 0.1735], ["Si", 0.0, 0.8333, 0.1735], ["Si", 0.0, 0.3333, 0.1735], ["C", 1.0, 0.5, 0.1878], ["C", 0.1667, 0.8333, 0.1878], ["C", 0.0, 0.0, 0.1878], ["C", 0.1667, 0.3333, 0.1878], ["C", 0.3333, 0.6667, 0.1878], ["C", 0.3333, 0.1667, 0.1878], ["C", 0.5, 0.5, 0.1878], ["C", 0.6667, 0.8333, 0.1878], ["C", 0.5, 1.0, 0.1878], ["C", 0.6667, 0.3333, 0.1878], ["C", 0.8333, 0.6667, 0.1878], ["C", 0.8333, 0.1667, 0.1878], ["Si", 1.0, 0.5, 0.2313], ["Si", 0.1667, 0.8333, 0.2313], ["Si", 0.0, 0.0, 0.2313], ["Si", 0.1667, 0.3333, 0.2313], ["Si", 0.3333, 0.6667, 0.2313], ["Si", 0.3333, 0.1667, 0.2313], ["Si", 0.5, 0.5, 0.2313], ["Si", 0.6667, 0.8333, 0.2313], ["Si", 0.5, 1.0, 0.2313], ["Si", 0.6667, 0.3333, 0.2313], ["Si", 0.8333, 0.6667, 0.2313], ["Si", 0.8333, 0.1667, 0.2313], ["C", 0.1667, 0.6667, 0.2457], ["C", 0.3333, 0.0, 0.2457], ["C", 0.1667, 0.1667, 0.2457], ["C", 0.3333, 0.5, 0.2457], ["C", 0.5, 0.8333, 0.2457], ["C", 0.5, 0.3333, 0.2457], ["C", 0.6667, 0.6667, 0.2457], ["C", 0.8333, 0.0, 0.2457], ["C", 0.6667, 0.1667, 0.2457], ["C", 0.8333, 0.5, 0.2457], ["C", 0.0, 0.8333, 0.2457], ["C", 0.0, 0.3333, 0.2457], ["H", 0.1667, 0.6667, 0.2703], ["H", 0.3333, 0.0, 0.2703], ["H", 0.1667, 0.1667, 0.2703], ["H", 0.3333, 0.5, 0.2703], ["H", 0.5, 0.8333, 0.2703], ["H", 0.5, 0.3333, 0.2703], ["H", 0.6667, 0.6667, 0.2703], ["H", 0.8333, 0.0, 0.2703], ["H", 0.6667, 0.1667, 0.2703], ["H", 0.8333, 0.5, 0.2703], ["H", 0.0, 0.8333, 0.2703], ["H", 0.0, 0.3333, 0.2703], ["O", 0.6892, 0.8314, 0.6666], ["Y", 0.9439, 0.6059, 0.7764], ["Y", 0.6218, 0.4252, 0.9263], ["Ti", 0.085, 0.1516, 0.7996], ["Ti", 0.6491, 0.1455, 0.6976], ["Ti", 0.4876, 0.0349, 0.8145], ["O", 0.9829, 0.0125, 0.9616], ["Ti", 0.9875, 0.9485, 0.7458], ["O", 0.1631, 0.8335, 0.9584], ["O", 0.9166, 0.0232, 0.7748], ["O", 0.1794, 0.3188, 0.7775], ["Ti", 0.6801, 0.6655, 0.6961], ["Y", 0.9764, 0.8426, 0.9284], ["O", 0.0095, 0.7951, 0.882], ["O", 0.4229, 0.7009, 0.9102], ["O", 0.8006, 0.1383, 0.6675], ["O", 0.501, 0.215, 0.8216], ["O", 0.1982, 0.5282, 0.8209], ["N", 0.6752, 0.5091, 0.7197], ["O", 0.3525, 0.6612, 0.964], ["Ti", 0.171, 0.1666, 0.6959], ["O", 0.5069, 0.5135, 0.9615], ["O", 0.634, 0.839, 0.7862], ["N", 0.1895, 0.0198, 0.7182], ["O", 0.8831, 0.7759, 0.7719], ["N", 0.2117, 0.5364, 0.725], ["O", 0.3028, 0.637, 0.6679], ["O", 0.4204, 0.3909, 0.8951], ["O", 0.792, 0.4436, 0.8124], ["O", 0.3055, 0.1392, 0.6661], ["Ti", 0.3142, 0.9802, 0.6923], ["O", 0.5062, 0.626, 0.7209], ["O", 0.3908, 0.6101, 0.7772], ["Ti", 0.4859, 0.6918, 0.8149], ["O", 0.8325, 0.6703, 0.9604], ["O", 0.9954, 0.5132, 0.6686], ["Ti", 0.2107, 0.7357, 0.8227], ["O", 0.97, 0.2081, 0.8204], ["O", 0.4255, 0.4107, 0.8368], ["N", 0.6739, 0.8589, 0.9585], ["O", 0.4965, 0.0093, 0.9614], ["O", 0.9393, 0.3834, 0.8533], ["O", 0.9716, 0.4034, 0.7779], ["Ti", 0.1522, 0.6423, 0.7008], ["O", 0.8869, 0.9691, 0.9062], ["Y", 0.4723, 0.812, 0.7475], ["Y", 0.9011, 0.5742, 0.8614], ["O", 0.8078, 0.636, 0.6672], ["O", 0.5319, 0.2014, 0.9096], ["Y", 0.2152, 0.6784, 0.9279], ["O", 0.3202, 0.3402, 0.7158], ["O", 0.6682, 0.4867, 0.8606], ["O", 0.1369, 0.2922, 0.8718], ["O", 0.1959, 0.1352, 0.8307], ["O", 0.2879, 0.9429, 0.8349], ["O", 0.6432, 0.6461, 0.9083], ["Ti", 0.5338, 0.5482, 0.871], ["O", 0.428, 0.636, 0.8583], ["O", 0.4998, 0.5282, 0.6669], ["Ti", 0.5377, 0.6841, 0.9381], ["O", 0.602, 0.507, 0.7822], ["O", 0.2127, 0.0707, 0.8858], ["Ti", 0.797, 0.8358, 0.8013], ["O", 0.9836, 0.6093, 0.7219], ["Ti", 0.1375, 0.4661, 0.8611], ["Ti", 0.8144, 0.4748, 0.6984], ["Y", 0.8707, 0.0921, 0.8661], ["Ti", 0.5859, 0.4061, 0.8201], ["Ti", 0.1821, 0.4922, 0.7733], ["O", 0.3419, 0.1573, 0.9594], ["O", 0.6324, 0.9467, 0.8748], ["Ti", 0.5145, 0.4565, 0.7457], ["O", 0.0193, 0.5058, 0.9623], ["N", 0.0342, 0.7374, 0.8238], ["Ti", 0.8258, 0.9881, 0.6959], ["O", 0.3011, 0.8228, 0.7162], ["O", 0.355, 0.8973, 0.9034], ["O", 0.662, 0.6983, 0.8291], ["O", 0.7783, 0.309, 0.7179], ["O", 0.432, 0.2638, 0.759], ["N", 0.8237, 0.8351, 0.7164], ["O", 0.931, 0.9449, 0.8329], ["Ti", 0.829, 0.0344, 0.9383], ["O", 0.183, 0.6855, 0.7795], ["O", 0.6935, 0.1337, 0.8164], ["Ti", 0.4494, 0.8261, 0.8746], ["Ti", 0.3272, 0.4999, 0.6968], ["O", 0.1767, 0.8246, 0.6663], ["Ti", 0.3305, 0.0783, 0.7544], ["Ti", 0.9101, 0.3677, 0.9287], ["O", 0.4913, 0.0144, 0.6659], ["Ti", 0.2773, 0.243, 0.8678], ["O", 0.4327, 0.9923, 0.7742], ["O", 0.6802, 0.3243, 0.6671], ["O", 0.6958, 0.3401, 0.9626], ["O", 0.6654, 0.9944, 0.7166], ["O", 0.157, 0.027, 0.7749], ["O", 0.8679, 0.1977, 0.9647], ["Ti", 0.8626, 0.3051, 0.8125], ["O", 0.1874, 0.3341, 0.6675], ["O", 0.1835, 0.6598, 0.8679], ["N", 0.4382, 0.8351, 0.8271], ["O", 0.4743, 0.1054, 0.7172], ["Ti", 0.105, 0.9216, 0.848], ["O", 0.0021, 0.1148, 0.7188], ["O", 0.0008, 0.0276, 0.6662], ["Ti", 0.4061, 0.0577, 0.9298], ["O", 0.083, 0.4552, 0.9087], ["O", 0.8424, 0.4736, 0.9098], ["O", 0.8362, 0.181, 0.9102]]}, "structure_after_r2scan": {"lattice_angstrom": [[9.228, 5.328, 0.0], [-9.228, 5.328, 0.0], [0.0, 0.0, 43.55]], "sites_fractional": [["Si", 0.9981, 0.4996, 0.6303], ["Si", 0.1664, 0.8298, 0.6294], ["Si", 0.9997, 0.0029, 0.6295], ["Si", 0.1693, 0.3315, 0.6298], ["Si", 0.3274, 0.6599, 0.6302], ["Si", 0.3288, 0.1607, 0.6292], ["Si", 0.4994, 0.5027, 0.6298], ["Si", 0.6693, 0.8321, 0.6296], ["Si", 0.4981, 0.0005, 0.6294], ["Si", 0.6671, 0.3302, 0.6297], ["Si", 0.8292, 0.6609, 0.6296], ["Si", 0.828, 0.1618, 0.6302], ["C", 0.1646, 0.6637, 0.6149], ["C", 0.3314, 0.9971, 0.6144], ["C", 0.1665, 0.1658, 0.6144], ["C", 0.3321, 0.4983, 0.6147], ["C", 0.4982, 0.8305, 0.6172], ["C", 0.4985, 0.3319, 0.6169], ["C", 0.6665, 0.6656, 0.6146], ["C", 0.8323, 0.9992, 0.6147], ["C", 0.665, 0.1645, 0.6146], ["C", 0.8321, 0.4974, 0.6148], ["C", 0.9982, 0.8318, 0.6168], ["C", 0.9991, 0.331, 0.6172], ["Si", 0.1663, 0.6659, 0.5717], ["Si", 0.3329, 0.9994, 0.5714], ["Si", 0.1666, 0.1666, 0.5714], ["Si", 0.333, 0.4997, 0.5716], ["Si", 0.4995, 0.8326, 0.5724], ["Si", 0.4996, 0.3331, 0.5723], ["Si", 0.6667, 0.6665, 0.5715], ["Si", 0.8331, 0.9999, 0.5716], ["Si", 0.6664, 0.1662, 0.5715], ["Si", 0.8332, 0.4995, 0.5716], ["Si", 0.9995, 0.833, 0.5722], ["Si", 0.9998, 0.3328, 0.5724], ["C", 0.1667, 0.5, 0.5571], ["C", 0.3333, 0.8333, 0.5571], ["C", 0.1667, 1.0, 0.5571], ["C", 0.3333, 0.3333, 0.5571], ["C", 0.5, 0.6667, 0.5571], ["C", 0.5, 0.1667, 0.5571], ["C", 0.6667, 0.5, 0.5571], ["C", 0.8333, 0.8333, 0.5571], ["C", 0.6667, 1.0, 0.5571], ["C", 0.8333, 0.3333, 0.5571], ["C", 0.0, 0.6667, 0.5571], ["C", 0.0, 0.1667, 0.5571], ["Si", 0.1667, 0.5, 0.5136], ["Si", 0.3333, 0.8333, 0.5136], ["Si", 0.1667, 1.0, 0.5136], ["Si", 0.3333, 0.3333, 0.5136], ["Si", 0.5, 0.6667, 0.5136], ["Si", 0.5, 0.1667, 0.5136], ["Si", 0.6667, 0.5, 0.5136], ["Si", 0.8333, 0.8333, 0.5136], ["Si", 0.6667, 1.0, 0.5136], ["Si", 0.8333, 0.3333, 0.5136], ["Si", 0.0, 0.6667, 0.5136], ["Si", 0.0, 0.1667, 0.5136], ["C", 0.1667, 0.6667, 0.4991], ["C", 0.3333, 0.0, 0.4991], ["C", 0.1667, 0.1667, 0.4991], ["C", 0.3333, 0.5, 0.4991], ["C", 0.5, 0.8333, 0.4991], ["C", 0.5, 0.3333, 0.4991], ["C", 0.6667, 0.6667, 0.4991], ["C", 0.8333, 0.0, 0.4991], ["C", 0.6667, 0.1667, 0.4991], ["C", 0.8333, 0.5, 0.4991], ["C", 0.0, 0.8333, 0.4991], ["C", 0.0, 0.3333, 0.4991], ["Si", 0.1667, 0.6667, 0.4558], ["Si", 0.3333, 0.0, 0.4558], ["Si", 0.1667, 0.1667, 0.4558], ["Si", 0.3333, 0.5, 0.4558], ["Si", 0.5, 0.8333, 0.4558], ["Si", 0.5, 0.3333, 0.4558], ["Si", 0.6667, 0.6667, 0.4558], ["Si", 0.8333, 0.0, 0.4558], ["Si", 0.6667, 0.1667, 0.4558], ["Si", 0.8333, 0.5, 0.4558], ["Si", 0.0, 0.8333, 0.4558], ["Si", 0.0, 0.3333, 0.4558], ["C", 1.0, 0.5, 0.4415], ["C", 0.1667, 0.8333, 0.4415], ["C", 0.0, 0.0, 0.4415], ["C", 0.1667, 0.3333, 0.4415], ["C", 0.3333, 0.6667, 0.4415], ["C", 0.3333, 0.1667, 0.4415], ["C", 0.5, 0.5, 0.4415], ["C", 0.6667, 0.8333, 0.4415], ["C", 0.5, 1.0, 0.4415], ["C", 0.6667, 0.3333, 0.4415], ["C", 0.8333, 0.6667, 0.4415], ["C", 0.8333, 0.1667, 0.4415], ["Si", 1.0, 0.5, 0.398], ["Si", 0.1667, 0.8333, 0.398], ["Si", 0.0, 0.0, 0.398], ["Si", 0.1667, 0.3333, 0.398], ["Si", 0.3333, 0.6667, 0.398], ["Si", 0.3333, 0.1667, 0.398], ["Si", 0.5, 0.5, 0.398], ["Si", 0.6667, 0.8333, 0.398], ["Si", 0.5, 1.0, 0.398], ["Si", 0.6667, 0.3333, 0.398], ["Si", 0.8333, 0.6667, 0.398], ["Si", 0.8333, 0.1667, 0.398], ["C", 0.1667, 0.6667, 0.3835], ["C", 0.3333, 0.0, 0.3835], ["C", 0.1667, 0.1667, 0.3835], ["C", 0.3333, 0.5, 0.3835], ["C", 0.5, 0.8333, 0.3835], ["C", 0.5, 0.3333, 0.3835], ["C", 0.6667, 0.6667, 0.3835], ["C", 0.8333, 0.0, 0.3835], ["C", 0.6667, 0.1667, 0.3835], ["C", 0.8333, 0.5, 0.3835], ["C", 0.0, 0.8333, 0.3835], ["C", 0.0, 0.3333, 0.3835], ["H", 0.1667, 0.6667, 0.3589], ["H", 0.3333, 0.0, 0.3589], ["H", 0.1667, 0.1667, 0.3589], ["H", 0.3333, 0.5, 0.3589], ["H", 0.5, 0.8333, 0.3589], ["H", 0.5, 0.3333, 0.3589], ["H", 0.6667, 0.6667, 0.3589], ["H", 0.8333, 0.0, 0.3589], ["H", 0.6667, 0.1667, 0.3589], ["H", 0.8333, 0.5, 0.3589], ["H", 0.0, 0.8333, 0.3589], ["H", 0.0, 0.3333, 0.3589], ["Si", 0.0005, 0.5027, 0.9993], ["Si", 0.1664, 0.8359, 0.9971], ["Si", 0.9945, 0.0009, 0.9986], ["Si", 0.1673, 0.3346, 0.0079], ["Si", 0.3349, 0.667, 0.0006], ["Si", 0.3408, 0.1687, 0.9972], ["Si", 0.5022, 0.5006, 0.0], ["Si", 0.6647, 0.8355, 0.998], ["Si", 0.496, 0.9993, 0.998], ["Si", 0.6735, 0.334, 0.9993], ["Si", 0.8351, 0.6695, 0.997], ["Si", 0.834, 0.169, 0.0015], ["C", 0.1676, 0.6692, 0.0131], ["C", 0.3315, 0.0006, 0.0135], ["C", 0.1683, 0.1665, 0.0121], ["C", 0.3353, 0.5001, 0.0153], ["C", 0.4998, 0.8347, 0.0139], ["C", 0.5036, 0.3348, 0.0133], ["C", 0.6675, 0.6691, 0.0131], ["C", 0.8317, 0.0008, 0.0144], ["C", 0.6656, 0.165, 0.0143], ["C", 0.8358, 0.5035, 0.0139], ["C", 0.0009, 0.8368, 0.0127], ["C", 0.0012, 0.3365, 0.0153], ["Si", 0.1666, 0.6682, 0.0571], ["Si", 0.333, 0.9999, 0.0569], ["Si", 0.1671, 0.1655, 0.0579], ["Si", 0.3342, 0.5005, 0.0589], ["Si", 0.5002, 0.8343, 0.0573], ["Si", 0.5013, 0.3334, 0.0571], ["Si", 0.6674, 0.6672, 0.0569], ["Si", 0.8318, 0.9987, 0.0576], ["Si", 0.6655, 0.1655, 0.0574], ["Si", 0.8338, 0.5013, 0.0571], ["Si", 1.0, 0.8337, 0.0567], ["Si", 0.9997, 0.3342, 0.0589], ["C", 0.1667, 0.5, 0.0721], ["C", 0.3333, 0.8333, 0.0721], ["C", 0.1667, 1.0, 0.0721], ["C", 0.3333, 0.3333, 0.0721], ["C", 0.5, 0.6667, 0.0721], ["C", 0.5, 0.1667, 0.0721], ["C", 0.6667, 0.5, 0.0721], ["C", 0.8333, 0.8333, 0.0721], ["C", 0.6667, 1.0, 0.0721], ["C", 0.8333, 0.3333, 0.0721], ["C", 0.0, 0.6667, 0.0721], ["C", 0.0, 0.1667, 0.0721], ["Si", 0.1667, 0.5, 0.1156], ["Si", 0.3333, 0.8333, 0.1156], ["Si", 0.1667, 1.0, 0.1156], ["Si", 0.3333, 0.3333, 0.1156], ["Si", 0.5, 0.6667, 0.1156], ["Si", 0.5, 0.1667, 0.1156], ["Si", 0.6667, 0.5, 0.1156], ["Si", 0.8333, 0.8333, 0.1156], ["Si", 0.6667, 1.0, 0.1156], ["Si", 0.8333, 0.3333, 0.1156], ["Si", 0.0, 0.6667, 0.1156], ["Si", 0.0, 0.1667, 0.1156], ["C", 0.1667, 0.6667, 0.1301], ["C", 0.3333, 0.0, 0.1301], ["C", 0.1667, 0.1667, 0.1301], ["C", 0.3333, 0.5, 0.1301], ["C", 0.5, 0.8333, 0.1301], ["C", 0.5, 0.3333, 0.1301], ["C", 0.6667, 0.6667, 0.1301], ["C", 0.8333, 0.0, 0.1301], ["C", 0.6667, 0.1667, 0.1301], ["C", 0.8333, 0.5, 0.1301], ["C", 0.0, 0.8333, 0.1301], ["C", 0.0, 0.3333, 0.1301], ["Si", 0.1667, 0.6667, 0.1735], ["Si", 0.3333, 0.0, 0.1735], ["Si", 0.1667, 0.1667, 0.1735], ["Si", 0.3333, 0.5, 0.1735], ["Si", 0.5, 0.8333, 0.1735], ["Si", 0.5, 0.3333, 0.1735], ["Si", 0.6667, 0.6667, 0.1735], ["Si", 0.8333, 0.0, 0.1735], ["Si", 0.6667, 0.1667, 0.1735], ["Si", 0.8333, 0.5, 0.1735], ["Si", 0.0, 0.8333, 0.1735], ["Si", 0.0, 0.3333, 0.1735], ["C", 1.0, 0.5, 0.1878], ["C", 0.1667, 0.8333, 0.1878], ["C", 0.0, 0.0, 0.1878], ["C", 0.1667, 0.3333, 0.1878], ["C", 0.3333, 0.6667, 0.1878], ["C", 0.3333, 0.1667, 0.1878], ["C", 0.5, 0.5, 0.1878], ["C", 0.6667, 0.8333, 0.1878], ["C", 0.5, 1.0, 0.1878], ["C", 0.6667, 0.3333, 0.1878], ["C", 0.8333, 0.6667, 0.1878], ["C", 0.8333, 0.1667, 0.1878], ["Si", 1.0, 0.5, 0.2313], ["Si", 0.1667, 0.8333, 0.2313], ["Si", 0.0, 0.0, 0.2313], ["Si", 0.1667, 0.3333, 0.2313], ["Si", 0.3333, 0.6667, 0.2313], ["Si", 0.3333, 0.1667, 0.2313], ["Si", 0.5, 0.5, 0.2313], ["Si", 0.6667, 0.8333, 0.2313], ["Si", 0.5, 1.0, 0.2313], ["Si", 0.6667, 0.3333, 0.2313], ["Si", 0.8333, 0.6667, 0.2313], ["Si", 0.8333, 0.1667, 0.2313], ["C", 0.1667, 0.6667, 0.2457], ["C", 0.3333, 0.0, 0.2457], ["C", 0.1667, 0.1667, 0.2457], ["C", 0.3333, 0.5, 0.2457], ["C", 0.5, 0.8333, 0.2457], ["C", 0.5, 0.3333, 0.2457], ["C", 0.6667, 0.6667, 0.2457], ["C", 0.8333, 0.0, 0.2457], ["C", 0.6667, 0.1667, 0.2457], ["C", 0.8333, 0.5, 0.2457], ["C", 0.0, 0.8333, 0.2457], ["C", 0.0, 0.3333, 0.2457], ["H", 0.1667, 0.6667, 0.2703], ["H", 0.3333, 0.0, 0.2703], ["H", 0.1667, 0.1667, 0.2703], ["H", 0.3333, 0.5, 0.2703], ["H", 0.5, 0.8333, 0.2703], ["H", 0.5, 0.3333, 0.2703], ["H", 0.6667, 0.6667, 0.2703], ["H", 0.8333, 0.0, 0.2703], ["H", 0.6667, 0.1667, 0.2703], ["H", 0.8333, 0.5, 0.2703], ["H", 0.0, 0.8333, 0.2703], ["H", 0.0, 0.3333, 0.2703], ["O", 0.6921, 0.8338, 0.6672], ["Y", 0.926, 0.5644, 0.7721], ["Y", 0.5618, 0.3721, 0.9281], ["Ti", 0.0674, 0.1064, 0.8043], ["Ti", 0.6527, 0.1488, 0.6983], ["Ti", 0.4637, 0.0006, 0.8157], ["O", 0.9758, 0.0075, 0.9609], ["Ti", 0.996, 0.9387, 0.7446], ["O", 0.1634, 0.833, 0.9587], ["O", 0.9117, 0.9936, 0.775], ["O", 0.16, 0.2761, 0.7809], ["Ti", 0.686, 0.6756, 0.6955], ["Y", 0.9841, 0.8487, 0.926], ["O", 0.9916, 0.7605, 0.8801], ["O", 0.3978, 0.6743, 0.9098], ["O", 0.8051, 0.1414, 0.6677], ["O", 0.4734, 0.1797, 0.8225], ["O", 0.1708, 0.4826, 0.8205], ["N", 0.6818, 0.5169, 0.7201], ["O", 0.3416, 0.6475, 0.9639], ["Ti", 0.1761, 0.1667, 0.6963], ["O", 0.494, 0.5026, 0.9621], ["O", 0.6235, 0.7972, 0.7815], ["N", 0.1988, 0.0233, 0.7208], ["O", 0.9149, 0.7653, 0.7672], ["N", 0.2111, 0.5254, 0.724], ["O", 0.3026, 0.6324, 0.6679], ["O", 0.4076, 0.3474, 0.8865], ["O", 0.7582, 0.3838, 0.804], ["O", 0.3056, 0.1347, 0.6669], ["Ti", 0.318, 0.9783, 0.6941], ["O", 0.5104, 0.6284, 0.721], ["O", 0.381, 0.5604, 0.7757], ["Ti", 0.4847, 0.651, 0.8136], ["O", 0.8431, 0.6798, 0.9601], ["O", 0.9954, 0.5124, 0.6681], ["Ti", 0.198, 0.6857, 0.8196], ["O", 0.9504, 0.1661, 0.8232], ["O", 0.4398, 0.4346, 0.8253], ["N", 0.6625, 0.8437, 0.9575], ["O", 0.478, 0.9932, 0.961], ["O", 0.908, 0.3428, 0.8508], ["O", 0.9629, 0.3651, 0.7763], ["Ti", 0.1551, 0.6365, 0.6995], ["O", 0.8632, 0.9521, 0.9045], ["Y", 0.4296, 0.7704, 0.7519], ["Y", 0.8766, 0.53, 0.8639], ["O", 0.8094, 0.6372, 0.6673], ["O", 0.4961, 0.1592, 0.9084], ["Y", 0.1915, 0.6496, 0.9286], ["O", 0.3253, 0.3362, 0.7169], ["O", 0.6596, 0.4645, 0.8508], ["O", 0.116, 0.2669, 0.8777], ["O", 0.1733, 0.0931, 0.8412], ["O", 0.268, 0.894, 0.8365], ["O", 0.6043, 0.6017, 0.9067], ["Ti", 0.5297, 0.5227, 0.8654], ["O", 0.4226, 0.6133, 0.858], ["O", 0.5017, 0.5286, 0.667], ["Ti", 0.5211, 0.6662, 0.9367], ["O", 0.6519, 0.5571, 0.7821], ["O", 0.1936, 0.0445, 0.9068], ["Ti", 0.7831, 0.7882, 0.7948], ["O", 0.9875, 0.6041, 0.7206], ["Ti", 0.1068, 0.4225, 0.8604], ["Ti", 0.8162, 0.4776, 0.6971], ["Y", 0.8131, 0.0637, 0.8655], ["Ti", 0.5645, 0.3688, 0.8118], ["Ti", 0.1686, 0.4445, 0.7716], ["O", 0.357, 0.173, 0.96], ["O", 0.5817, 0.9253, 0.873], ["Ti", 0.5353, 0.483, 0.7477], ["O", 0.0033, 0.4925, 0.962], ["N", 0.0098, 0.6785, 0.8216], ["Ti", 0.8335, 0.9987, 0.6966], ["O", 0.3017, 0.8163, 0.7163], ["O", 0.3164, 0.859, 0.9038], ["O", 0.6643, 0.7076, 0.8317], ["O", 0.7789, 0.3157, 0.7187], ["O", 0.4651, 0.2948, 0.7672], ["N", 0.8295, 0.8386, 0.7162], ["O", 0.9331, 0.8993, 0.8254], ["Ti", 0.8151, 0.0189, 0.9382], ["O", 0.1794, 0.6488, 0.7772], ["O", 0.6727, 0.0922, 0.8184], ["Ti", 0.4057, 0.7831, 0.8726], ["Ti", 0.3329, 0.4934, 0.6962], ["O", 0.1804, 0.8259, 0.667], ["Ti", 0.3458, 0.0998, 0.7566], ["Ti", 0.8647, 0.3419, 0.9302], ["O", 0.4938, 0.0171, 0.667], ["Ti", 0.2312, 0.1831, 0.8784], ["O", 0.4177, 0.9827, 0.7747], ["O", 0.6821, 0.3255, 0.6672], ["O", 0.6908, 0.3322, 0.9625], ["O", 0.6816, 0.0107, 0.717], ["O", 0.1767, 0.0334, 0.7782], ["O", 0.8549, 0.1854, 0.9643], ["Ti", 0.8405, 0.2639, 0.8094], ["O", 0.1929, 0.3316, 0.6677], ["O", 0.1745, 0.6227, 0.8665], ["N", 0.4137, 0.7876, 0.8209], ["O", 0.4776, 0.111, 0.7192], ["Ti", 0.0713, 0.853, 0.8426], ["O", 0.009, 0.1167, 0.7194], ["O", 0.0046, 0.0299, 0.6667], ["Ti", 0.3659, 0.0212, 0.9293], ["O", 0.0303, 0.4356, 0.9068], ["O", 0.7793, 0.4249, 0.9086], ["O", 0.8011, 0.1566, 0.9106]]}, "definitions": "The barrier for holes is the channel's valence edge less the insulator's, and that for electrons is the insulator's conduction edge less the channel's. By our own rule, the glass's valence edge passes over one filled level for every 20 anions, which in oxides usually puts it 0.2 to 0.7 eV under the highest, and with nitrogen can put it further. Its conduction edge passes over up to as many empty levels that are spread over fewer than ten atoms.", "run_times": ["r²SCAN and HSE06 on the channel's crystal (8 atoms): 8 s on 16 vCPUs (Intel Xeon).", "melt, quench and vibrations of the glass with PET-MAD, 6 runs (104 atoms): 1,960 to 2,512 s each on 4 vCPUs (AMD EPYC).", "r²SCAN relaxation of the glass in the DFT code, 6 runs (104 atoms): 264 to 847 s each on 16 vCPUs (Intel Xeon).", "levels of the glass in the DFT code, once with HSE06 and twice with dielectric-dependent PBE0, 6 runs (104 atoms): 392 to 1,032 s each on 16 vCPUs (Intel Xeon).", "melt and quench of the insulator on the channel with PET-MAD, 10 runs (278 atoms): 1,164 to 3,029 s each on 16 vCPUs (AMD EPYC).", "r²SCAN relaxation of the stack in the DFT code, 10 runs (374 atoms): 220 to 716 s each on 16 vCPUs (Intel Xeon)."]}